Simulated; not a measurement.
{"formula": "K3AsS4", "space_group": "Pnma", "property": "band gap under pressure", "method": {"name": "r²SCAN+rVV10, from cells of slightly less and more volume with the shape and atoms relaxed, at 0 K", "program": "dft", "known_error": "In our tests of r²SCAN on nine mostly stiff crystals without moments, the gap's dE/d ln V was on average 1.0 eV from the measured one and its dE/dP 7 meV per GPa, though a soft crystal's error per GPa can be many times that."}, "notes": ["The remaining notes are on the crystal's structure and ground state.", "The gap in r²SCAN+rVV10 is typically 20 to 30% too narrow, by our tests."], "caution": "Some of these results are doubtful; see the notes after them.", "structure": {"cell": {"a": 9.045, "b": 10.523, "c": 9.244}, "sites": [["K", "4c", 0.1406, 0.25, 0.0842], ["K", "8d", 0.0554, 0.5435, 0.299], ["As", "4c", 0.2198, 0.25, 0.5209], ["S", "4c", 0.0043, 0.25, 0.4142], ["S", "4c", 0.1896, 0.25, 0.7536], ["S", "8d", 0.161, 0.5793, 0.9617]], "relaxed_in": "r²SCAN+rVV10", "starting_structure": "a calculated one from the Materials Project"}, "values": {"gap_slope_with_pressure_meV_per_GPa": 39.3, "gap_slope_with_log_volume_eV": -0.81, "least_direct_gap_slope_with_log_volume_eV": -0.81, "hydrostatic_bulk_modulus_GPa": 20.6}, "ground_state": {"method": "r²SCAN+rVV10", "program": "dft", "energy_above_hull_meV_per_atom": 0, "band_gap_eV": 2.53, "magnetic_order": "none"}, "notes_on_the_results": {"notes": ["With 2% less and more volume (steps of 0.02 in ln V), and the shape and atoms relaxed, the pressure changes by +0.43 and −0.39 GPa, which is a bulk modulus of 20.6 GPa. Each 1% of volume changes a by 0.29%, b by 0.30% and c by 0.41%.", "The r²SCAN+rVV10 gap changes by +16 meV when squeezed and by −16 meV when stretched, so dE/d ln V is −0.81 eV and dE/dP is 39.3 meV per GPa.", "The gap stays direct, so the least direct gap has nearly the same slope.", "A slope of under 1 eV in the volume is within the method's error, so even its sign is unsure.", "The remaining notes are on the crystal's structure and ground state.", "The crystal's relaxation began in space group Pna2_1 with 32 atoms in the primitive cell, and ended within 0.03 Å of the higher symmetry of space group Pnma.", "An estimate puts this formula's other structure higher. It rests on a stored DFT result in the DFT code's r²SCAN, shifted by a fit to the scale of the DFT code's r²SCAN+rVV10. Only the shift depends on a structure that a learned potential relaxed."]}, "run_times": {"this_property": ["r²SCAN+rVV10 relaxation in a fixed cell, 6 runs (32 atoms, 54 k-points): from 26 s (1 step) to 61 s (5 steps) on 16 vCPUs (AMD EPYC), summing to 4.3 min.", "r²SCAN+rVV10 single point with band energies, 3 runs (32 atoms, 3×3×3 k-mesh): from 17 s (bands at 19 k-points) to 33 s (bands at 42 k-points) on 16 vCPUs (AMD EPYC), summing to 72 s.", "Together these used 89 vCPU-minutes."]}}